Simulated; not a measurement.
{"molecule": "WO2H", "what": "The cross section and rate for the ionisation of hydridodioxotungsten by electrons, with its polarisability, in the gas", "formula": "HO2W", "about": "Each species is calculated as one molecule in vacuum, in its lowest form found. Molecules are chosen to fill series, and some have never been made.", "series": ["The ions of MO2H, in the gas", "The ions of WO2X, in the gas", "The ions of WOₙH, in the gas", "The ions of WO2Hₙ, in the gas"], "method": {"structure": "The lowest form found of the neutral, a doublet, from starts that the learned potential OrbMol-v2 proposed. It was relaxed in ωB97X-D3(BJ), in PySCF.", "cross_section": "The binary-encounter-Bethe (BEB) model of Kim and Rudd (Phys. Rev. A 50, 3954), a formula with no fitted constant, on the binding and kinetic energies of Hartree–Fock orbitals from PySCF 2.15.1. Those are in def2-TZVP. The level with the largest share (93%) of the orbital that ωB97X-D3(BJ)'s ion lacks is moved to ωB97M-V's vertical ionisation energy, as is any that lies above that, and the others keep Hartree–Fock's energies, which are often too deep. The rates depend strongly on those levels, so they're rougher than the peak. It's the total over all the ions that a collision gives, but leaves out excitation followed by autoionisation. Orbitals of like energies are listed together. Atoms beyond Ne have that basis uncontracted, and SBKJC core potentials, after Huo and Kim (Chem. Phys. Lett. 319, 576). Ionisation from those cores is left out.", "on_G₀W₀'s_levels": "The same sum, on ωB97X-D3(BJ)'s orbitals in that basis, with their binding energies from PySCF's G₀W₀ (density-fitted, by analytic continuation), and with no level moved. Each estimates a band of the photoelectron spectrum, without spin–orbit coupling, though beyond about 20 eV a real band often breaks up into satellites. Levels that DFT puts deeper than 40 eV only keep DFT's energies, and are marked so. A level's make-up is Löwdin's, in the free atoms' orbitals. Each spin has levels of its own, which only roughly stand for the ion's multiplets.", "dipole_and_polarisability": "ωB97M-V without its VV10 term, in PySCF, with all electrons in x2c-TZVPPall and diffuse functions. The polarisability is the electronic part alone, from the dipole in small static fields."}, "checks_against_measurements": ["On 1 measured peak cross section of a transition metal's compound, BEB on Hartree–Fock's levels is off by 0.30 Å² (2.0%), but that is too few to judge. BEB on G₀W₀'s levels is off by 9.7%.", "The rates, and the cross sections away from the peak, aren't checked.", "On 23 measured first photoelectron bands of transition metals' compounds (mostly closed shells), G₀W₀ is off by a mean of 0.25 eV (2.6%) and at most 0.7 eV, which passes the limit of 5% that was set beforehand. Their deeper levels aren't checked.", "On 16 measured polarisabilities (of hydrides, halides, three metallocenes and OsO4), ωB97M-V is off by a mean of 0.31 Å³ (3.6%), which passes the limit of 6% that was set beforehand, as do its trends. It had no case like this one, so this counts as unchecked."], "vertical_ionisation_energy_eV": {"ωB97M-V": 9.58, "PBE0-D3(BJ)": 9.56, "r²SCAN-D4": 9.54, "B2GP-PLYP-D3(BJ)": 9.23, "CCSD(T)": 9.3}, "Hartree–Fock_orbitals_[binding_eV,kinetic_eV,electrons]": [[10.8, 40.0, 1, "moved to the ionisation energy"], [12.9, 60.6, 1], [13.3, 36.9, 1], [13.5, 63.4, 1], [13.6, 34.4, 1], [14.2, 49.4, 1], [14.6, 49.0, 1], [14.8, 61.6, 1], [15.1, 41.8, 2], [15.2, 54.0, 1], [16.1, 62.7, 2], [16.6, 55.5, 2], [33.7, 81.0, 2], [34.4, 82.7, 2], [55.1, 51.2, 1], [57.0, 49.6, 3], [57.9, 49.2, 2], [97.1, 36.7, 2], [560.3, 794.6, 4]], "BEB_cross_section_Å²": {"10 eV": 0.0259, "12 eV": 0.157, "15 eV": 0.544, "20 eV": 2.08, "30 eV": 4.35, "50 eV": 6.33, "70 eV": 6.96, "100 eV": 7.06, "200 eV": 5.99, "500 eV": 3.72, "1000 eV": 2.31}, "its_peak": {"eV": 88, "Å²": 7.09}, "BEB_rate_coefficient_for_Maxwellian_electrons_m³_per_s": {"kT = 2 eV": {"value": 1e-16, "with_the_methods'_highest_and_lowest_ionisation_energies": [1e-16, 1.2e-16]}, "kT = 3 eV": {"value": 9.6e-16, "with_the_methods'_highest_and_lowest_ionisation_energies": [9.6e-16, 1e-15]}, "kT = 5 eV": {"value": 7.2e-15, "with_the_methods'_highest_and_lowest_ionisation_energies": [7.2e-15, 7.5e-15]}, "kT = 10 eV": {"value": 4.2e-14, "with_the_methods'_highest_and_lowest_ionisation_energies": [4.2e-14, 4.3e-14]}}, "on_G₀W₀'s_levels": {"G₀W₀_levels_[binding_eV,kinetic_eV,electrons,make-up]": [[9.4, 38.5, 1, "51% W 5d, 20% O 2p"], [11.7, 65.2, 2, "98% O 2p"], [12.3, 38.9, 1, "49% O 2p, 36% H 1s"], [12.5, 35.1, 1, "40% O 2p, 37% H 1s"], [13.1, 62.5, 2, "77% O 2p"], [13.6, 40.2, 2, "38% O 2p, 32% W 5d"], [13.7, 53.0, 2, "66% O 2p, 33% W 5d"], [14.2, 62.7, 2, "66% O 2p, 24% W 5d"], [14.7, 53.6, 2, "62% O 2p, 32% W 5d"], [28.6, 83.3, 4, "82% O 2s"], [50.7, 50.2, 3, "98% W 5p", "DFT's"], [51.5, 49.3, 3, "94% W 5p", "DFT's"], [86.7, 37.1, 2, "97% W 5s", "DFT's"], [523.8, 793.9, 4, "100% O 1s", "DFT's"]], "BEB_cross_section_Å²": {"10 eV": 0.0414, "12 eV": 0.196, "15 eV": 1.02, "20 eV": 2.93, "30 eV": 5.43, "50 eV": 7.57, "70 eV": 8.21, "100 eV": 8.23, "200 eV": 6.88, "500 eV": 4.23, "1000 eV": 2.61}, "its_peak": {"eV": 84, "Å²": 8.3}, "BEB_rate_coefficient_for_Maxwellian_electrons_m³_per_s": {"kT = 2 eV": 1.6e-16, "kT = 3 eV": 1.4e-15, "kT = 5 eV": 1e-14, "kT = 10 eV": 5.5e-14}, "agreement": "Its first level, at 9.39 eV, is 2% below ωB97M-V's vertical ionisation energy without its spin–orbit shift. Its peak is 17% above that on Hartree–Fock's levels, and its rate at kT = 3 eV is 50% above theirs."}, "in_ωB97M-V": {"dipole_moment_D": 3.56, "mean_polarisability_Å³": 6.97}, "atoms_in_ωB97X-D3(BJ)_Å": "W 0.000 0.000 0.000; O 1.678 -0.112 -0.203; O -0.662 1.139 -1.064; H -0.736 -1.552 -0.260", "run_times": ["ωB97X-D3(BJ) relaxations of a neutral species, with its vibrations, and its single points in four functionals and with spin–orbit coupling, and its ions at that structure, its Hartree–Fock orbitals and its dipole in small fields, in PySCF (4 atoms): 389 s on 4 vCPUs (AMD EPYC).", "ωB97X-D3(BJ) single points of a neutral and its cation, with the neutral's Hartree–Fock orbitals and G0W0 levels, in PySCF (4 atoms): 28 s on 4 vCPUs (Intel Xeon)."]}